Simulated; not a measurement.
{"material": "amorphous Mg₇₀Cu₂₁Au₉", "nominal_atomic_percent": {"Au": 9.0, "Cu": 21.0, "Mg": 70.0}, "how_its_cells_were_made": "The learned potential PET-MAD-S 1.6 cooled 6 melts of about 100 atoms (starting temperature 1400 to 1600 K) at 15 to 17 K/ps, with its pressure corrected to DFT's, to 45% of their starting temperature, and then to 300 K in a few ps. VASP, in r²SCAN at one k-point, without spin, then relaxed each glass's atoms and volume at 0 K. So fast a quench leaves more disorder than a real glass has, and the composition may really crystallise or unmix.", "cell": "Number 6 of 6. One cell's values scatter about the glass's.", "atoms_in_the_cell": {"Au": 9, "Cu": 21, "Mg": 70}, "structure": {"method": "A learned potential's quench, relaxed in r²SCAN by VASP.", "cubic_cell_side_angstrom": 12.366, "positions_angstrom": {"Au": [[11.6, 1.35, 11.26], [4.14, 8.38, 6.11], [6.07, 7.42, 11.17], [6.63, 2.77, 2.73], [7.92, 3.88, 10.39], [3.16, 7.47, 10.35], [4.56, 3.41, 7.86], [4.67, 0.06, 5.12], [9.98, 4.6, 8.35]], "Cu": [[8.99, 1.58, 2.28], [9.54, 7.35, 1.48], [7.58, 9.9, 3.01], [8.27, 11.66, 1.28], [10.75, 9.57, 9.63], [10.09, 3.58, 3.56], [9.96, 9.77, 1.66], [5.34, 11.51, 9.34], [0.72, 8.53, 10.01], [3.28, 2.71, 0.49], [0.63, 6.19, 10.98], [2.0, 2.83, 7.5], [6.44, 0.87, 0.97], [1.96, 11.73, 3.57], [3.71, 2.92, 10.46], [6.09, 5.75, 0.86], [7.9, 10.67, 5.47], [10.71, 0.11, 1.23], [5.73, 10.86, 1.37], [9.73, 6.02, 3.43], [0.62, 3.11, 5.47]], "Mg": [[10.54, 3.05, 6.23], [4.6, 6.74, 4.07], [6.8, 0.02, 3.48], [11.18, 2.68, 1.27], [0.55, 0.64, 6.86], [3.06, 10.68, 1.39], [6.98, 8.06, 5.79], [7.39, 4.89, 4.42], [9.52, 8.65, 4.24], [11.02, 8.22, 11.87], [6.95, 11.67, 11.35], [9.65, 6.1, 6.09], [5.46, 5.05, 9.9], [9.88, 12.32, 6.39], [2.42, 4.89, 9.22], [11.65, 5.6, 1.03], [4.6, 7.96, 1.3], [3.82, 0.76, 7.79], [0.17, 5.12, 7.19], [8.78, 1.67, 11.98], [11.82, 1.24, 3.83], [12.22, 7.75, 5.74], [8.56, 4.4, 1.56], [2.64, 4.8, 5.47], [8.4, 6.27, 11.68], [5.05, 9.92, 3.9], [1.27, 0.82, 0.9], [9.22, 1.95, 8.94], [5.25, 2.89, 5.19], [1.74, 1.04, 9.95], [5.24, 8.26, 8.71], [5.16, 5.83, 6.84], [12.15, 10.65, 4.9], [8.35, 2.11, 4.75], [10.61, 4.28, 10.98], [2.08, 6.22, 2.44], [4.48, 4.29, 2.45], [2.62, 10.73, 6.05], [4.73, 9.74, 11.34], [11.11, 7.02, 8.99], [7.27, 7.23, 2.75], [9.58, 9.2, 7.2], [0.2, 9.96, 7.81], [4.23, 0.43, 11.66], [2.15, 7.6, 7.78], [5.55, 10.55, 6.93], [6.15, 1.82, 9.67], [9.64, 11.61, 3.52], [11.85, 7.92, 2.7], [8.09, 11.43, 8.64], [8.15, 8.93, 10.05], [1.6, 3.25, 2.63], [2.53, 1.56, 4.99], [0.08, 10.67, 1.95], [12.09, 5.14, 4.14], [3.43, 5.38, 12.13], [1.65, 8.21, 0.18], [11.15, 12.14, 9.13], [0.5, 10.9, 11.28], [4.15, 1.05, 2.44], [2.19, 8.84, 3.82], [7.38, 3.76, 7.42], [6.75, 0.78, 6.79], [7.6, 9.08, 0.52], [9.87, 11.1, 11.59], [2.85, 10.37, 9.2], [12.11, 2.85, 8.91], [7.88, 6.42, 8.61], [1.07, 3.54, 11.71], [5.94, 3.24, 12.33]]}}, "density": {"method": "The volume that VASP's r²SCAN gave after the learned potential's quench.", "known_error": "Against 31 measured amorphous metals it was 3% high on average, and its root-mean-square error in a change was 9%.", "g_per_cm3": 4.22}, "resistivity": {"method": "Calculated by the Kubo–Greenwood formula, in r²SCAN without spin, by our plane-wave PAW DFT code, at 500 eV on a shifted 3×3×3 mesh. The formula's delta function is broadened to a half-width of 0.1 eV at 1/e of its height. The conductivity is averaged over the axes. The structure is VASP's relaxed one, with no thermal motion, so the temperature enters only by the Fermi function. Spin–orbit coupling, localisation beyond the cell, and a real sample's impurities, voids and surfaces are left out.", "known_error": "It narrowly missed our bar on 93 measured amorphous metals with under 40% of Mn, Fe and Co. It was about 10% low on average, and the root-mean-square error of the logarithm was 26% (32% among films), against 53% for one constant. By a split made afterwards, the 71 that are based on transition metals give 21% against 28%, with 83% of clearly different pairs in the right order, where our bar is 85%. All ten that measure over 300 µΩ cm came out at 0.4 to 0.7 of that. Only one of the 93 held nitrogen, and none was a boride or phosphide of an early transition metal.", "cautions": ["Some of these results are doubtful; see the notes after them."], "at_300_k_microohm_cm": 60.1, "at_other_broadenings_microohm_cm": {"0.05 eV": 69.8, "0.2 eV": 72.0, "0.4 eV": 75.0}, "notes_on_the_results": {"cautions": ["In this cell, the program found no broadening at which the conductivity is level at 300 K.", "Among the 16 checked alloys that were calculated at under 100 µΩ cm, one constant did nearly as well as this method (27% against 24%), and so good a conductor can need a larger cell."]}}, "density_of_states": {"method": "Our sums over the same levels, in r²SCAN without spin, by our plane-wave PAW DFT code, each broadened by exp(−x²/s²) with s = 0.15 eV, and counting both spins.", "known_error": "It wasn't checked against measurements. A measured Sommerfeld coefficient is larger than the bare one, by the electrons' coupling to vibrations and spins.", "at_the_fermi_level_per_ev_and_atom": 0.28}, "run_times": ["r²SCAN ground state and Kubo–Greenwood sums in our DFT code (100 atoms): 206 s on 16 vCPUs (AMD EPYC)."]}